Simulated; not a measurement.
{"formula": "Cs2Ni3S4", "space_group": "P6_3/mmc", "property": "point defect", "of": {"defect": "Ni vacancy"}, "method": {"name": "HSE06 supercell at one k-point, with the atoms held where r²SCAN+rVV10 left them after a search in PBEsol, and corrected for its size", "program": "VASP 6.6.1, with our DFT code for the band gap and the permittivities, and pydefect 0.10.1 for the correction"}, "notes": ["Charges from +2 to −2 were calculated, in a supercell of 54 atoms whose images lie 10.1 Å apart. There, at one mean-value k-point, away from Γ, VASP relaxed 24 defect structures with PBEsol, and then, with r²SCAN+rVV10, the best at each charge that the defect held. A relaxation stops, often at its first step in the second functional, once it is predicted to gain under 4 meV more in the first or 8 meV in the second, and that gain is counted. One that runs out of steps may have up to 50 meV left. The size correction (after Kumagai and Oba) uses a static permittivity of 6.4 to 8.9 by axis.", "The remaining notes are on the crystal's structure and ground state.", "The gap in r²SCAN+rVV10 is typically 20 to 30% too narrow, by our tests."], "caution": "Some of these results are doubtful; see the notes after them.", "structure": {"cell": {"a": 5.81, "c": 14.951}, "sites": [["Cs", "4f", "1/3", "2/3", 0.0877], ["Ni", "6h", 0.8337, 0.6674, 0.25], ["S", "4e", 0, 0, 0.1548], ["S", "4f", "1/3", "2/3", 0.6548]], "relaxed_in": "r²SCAN+rVV10", "starting_structure": "a calculated one from the Materials Project"}, "values": {}, "ground_state": {"method": "r²SCAN+rVV10", "program": "our DFT code", "energy_above_hull_meV_per_atom": 0, "magnetic_order": "none"}, "notes_on_the_results": {"notes": ["VASP then ran HSE06 on four of the defect's structures and on the perfect cell, with the atoms held. Those are the states that were stable in r²SCAN or might become so, and the hybrid hasn't tested any other charge. The valence-band top is the perfect cell's highest level, moved by r²SCAN's step from its k-point to the true top, and the gap of 2.4 eV is HSE06's by our DFT code.", "Its levels in HSE06 aren't settled, since not every run finished soundly.", "Counting from the valence-band top, the study from r²SCAN+rVV10's energies, in the same gap, has (+2/0) unsettled at 0.48 eV; (0/−1) at 1.27 eV; (−1/−2) at 1.97 eV.", "These further numbers aren't settled. By HSE06's own states, at 0, −1 and −2, (0/−1) lies 0.94 eV above the valence-band top, and (−1/−2) lies 0.57 eV below the conduction-band bottom.", "Another form of this crystal is 3 meV per atom lower, so this one may be unstable to a distortion that this supercell can't hold."], "on_the_method": {"known_error": "This sort of defect wasn't checked systematically, but donors' levels deeper than 0.1 eV were 0.3 eV from measured ones on average, and anion vacancies' 0.5 eV."}}, "run_times": {"this_property": ["Our DFT code, r²SCAN single point, 2 runs (18 atoms): 14 s (32 k-points) and 19 s (147 k-points) on 4 vCPUs (AMD EPYC).", "Our DFT code, r²SCAN single point with band energies, 3 runs (18 atoms, 32 k-points): from 10 s (bands at 33 k-points) to 11 s (bands at 42 k-points) on 16 vCPUs (AMD EPYC), summing to 31 s.", "Our DFT code, HSE06 single point with band energies (18 atoms, 50 k-points, bands at 3 k-points): 3.4 min on 16 vCPUs (AMD EPYC).", "Our DFT code, r²SCAN single point with band energies (18 atoms, 50 k-points, bands at 4 k-points): 12 s on 4 vCPUs (AMD EPYC).", "Our DFT code, r²SCAN DFPT Γ-point phonons, permittivity and Born charges with their ground state (18 atoms, 81 k-points, further k-points of its own for the field's response): 85 s on 16 vCPUs (AMD EPYC).", "pydefect, finite-size charge corrections, 21 runs: 2 to 3 s each on 4 vCPUs (AMD EPYC), summing to 53 s.", "Its runs, timed or not, include those on the perfect crystal, and the semilocal search for the defect's structures."]}}